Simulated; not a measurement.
{"formula": "Ta4Nb2C3As3", "space_group": "C2/c", "property": "plasma frequency and Fermi velocity", "method": {"name": "r²SCAN", "program": "The DFT code and BoltzTraP2 26.3.1", "known_error": "In our tests on 28 metals, its plasma frequencies missed the measured ones by 13% in the median and were mostly too high, most of all in the magnets Fe and FeSn, at 1.7 and 2.6 times the measured."}, "notes": ["BoltzTraP2 interpolated the bands from 11750 irreducible k-points. The sums over the Fermi surface are at 300 K, without spin–orbit coupling. The plasma frequency is Drude's, unscreened. All electrons are taken to have one mean free path λ, which isn't calculated. Correlations that make electrons heavier are left out."], "values": {"plasma_frequency_eV": 4.57, "rms_fermi_velocity_1e5_m_per_s": 6.14, "resistivity_times_mean_free_path_1e-16_ohm_m2": 15.0, "lowest_plasma_frequency_eV": 4.43, "highest_plasma_frequency_eV": 4.79, "resistivity_times_mean_free_path_along_best_axis_1e-16_ohm_m2": 14.3, "resistivity_times_mean_free_path_along_worst_axis_1e-16_ohm_m2": 15.5}, "structure": {"cell": {"a": 10.017, "b": 5.788, "c": 12.274, "beta": 105.78}, "sites": [["Ta", "8f", 0.1144, 0.0876, 0.0938], ["Ta", "8f", 0.2208, 0.081, 0.4062], ["Nb", "8f", 0.0497, 0.4186, 0.9058], ["C", "4c", 0.25, 0.25, 0], ["C", "8f", 0.0858, 0.2431, 0.5], ["As", "4e", 0, 0.9163, 0.25], ["As", "8f", 0.1669, 0.4165, 0.2508]], "relaxed_in": "r²SCAN", "starting_structure": "a calculated one from the Open Quantum Materials Database"}, "ground_state": {"method": "r²SCAN", "program": "dft", "energy_above_hull_meV_per_atom": 16, "magnetic_order": "none"}, "notes_on_the_results": {"notes": ["The plasma frequency is 4.79 eV at 3° from the normal to the ab plane, 4.49 at 3° from a and 4.43 along b, with a root mean square of 4.57. On their own k-mesh, these sums have 0.30 states per eV and atom at the Fermi level.", "The resistivity times λ is 14.3 × 10⁻¹⁶ Ω m² at 5° from the normal to the ab plane, 15.2 at 5° from a and 15.5 along b, with a harmonic mean of 15.0."]}, "run_times": {"this_property": ["r²SCAN single point with band energies, 26 runs (24 atoms, 144 k-points): from 37 s (bands at 72 k-points) to 4.3 min (bands at 979 k-points) on 16 vCPUs, summing to 56 min.", "BoltzTraP2, band interpolation and Boltzmann transport, 4 runs (24 atoms, 9 bands): from 4 s (72 irreducible k-points) to 13 s (1,392 irreducible k-points) on 4 vCPUs (AMD EPYC), summing to 26 s.", "BoltzTraP2, band interpolation and Boltzmann transport, 2 runs (24 atoms, 9 bands): 47 s (3,944 irreducible k-points) and 6.2 min (11,750 irreducible k-points) on 32 vCPUs.", "Together these used 19 vCPU-hours."]}}